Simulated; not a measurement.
{"material": "amorphous Si₉₄Y₆ oxynitride with 48% N", "nominal_atomic_percent": {"N": 29.46, "O": 31.91, "Si": 36.31, "Y": 2.32}, "how_its_cells_were_made": "The learned potential PET-MAD-S 1.6 cooled 6 melts of about 98 atoms (starting temperature 3700 to 4400 K) at 82 to 96 K/ps, with its pressure corrected to DFT's, to 45% of their starting temperature, and then to 300 K in a few ps. VASP, in r²SCAN+rVV10 without spin, then relaxed each glass's atoms and volume at 0 K. Springs kept the hot anions from pairing. So fast a quench leaves more disorder than a real glass has, and the composition may really crystallise or unmix.", "cell": "Number 3 of 6. One cell's values scatter about the glass's.", "atoms_in_the_cell": {"N": 28, "O": 31, "Si": 35, "Y": 2}, "structure": {"method": "A learned potential's quench, last relaxed in r²SCAN+rVV10 by our DFT code.", "cubic_cell_side_angstrom": 10.616, "positions_angstrom": {"N": [[4.91, 2.14, 5.49], [7.53, 2.01, 4.35], [6.21, 6.94, 8.76], [10.39, 6.81, 1.72], [7.96, 0.01, 2.42], [0.55, 4.07, 2.48], [7.47, 4.65, 9.94], [3.21, 0.27, 6.56], [8.42, 0.61, 7.47], [10.41, 4.41, 0.18], [4.23, 6.24, 2.86], [2.21, 5.85, 0.67], [2.01, 8.27, 6.66], [0.53, 1.17, 6.55], [1.09, 9.79, 4.95], [4.82, 6.61, 0.55], [6.84, 6.38, 6.03], [7.83, 2.2, 9.62], [1.73, 0.19, 2.27], [0.63, 7.34, 9.65], [2.06, 2.27, 4.59], [3.38, 6.9, 8.74], [3.85, 0.83, 0.4], [1.71, 4.8, 8.74], [0.52, 9.91, 8.08], [8.23, 3.28, 1.74], [9.94, 9.28, 10.55], [4.82, 8.45, 6.99]], "O": [[6.13, 10.58, 6.28], [7.58, 8.63, 7.16], [10.25, 1.76, 0.95], [0.23, 7.19, 4.52], [5.8, 2.67, 0.57], [5.2, 0.37, 8.52], [10.16, 1.01, 3.9], [7.57, 3.92, 7.33], [9.84, 3.59, 8.32], [3.58, 8.91, 1.64], [10.55, 3.44, 4.9], [4.74, 8.94, 9.86], [8.38, 7.14, 10.59], [1.39, 2.45, 9.24], [8.42, 7.31, 3.68], [9.06, 5.45, 5.58], [3.0, 2.99, 7.05], [3.76, 6.26, 5.92], [5.74, 3.09, 3.07], [2.29, 5.01, 4.25], [2.65, 7.7, 4.1], [7.38, 4.92, 3.71], [8.62, 6.12, 8.19], [8.35, 10.06, 5.02], [10.19, 9.17, 2.93], [2.07, 9.67, 10.28], [6.32, 10.48, 0.51], [5.98, 8.57, 2.37], [3.69, 3.79, 1.33], [3.98, 3.1, 9.43], [5.43, 0.42, 3.21]], "Si": [[0.71, 9.11, 9.6], [0.45, 1.92, 5.1], [2.62, 3.33, 8.56], [7.7, 10.06, 6.49], [1.31, 3.79, 3.99], [0.69, 5.39, 1.34], [7.88, 6.13, 4.62], [1.61, 10.1, 6.61], [7.61, 6.26, 9.5], [4.65, 7.71, 1.92], [4.69, 10.15, 7.06], [9.97, 7.59, 3.2], [9.93, 7.61, 0.21], [4.78, 7.33, 9.63], [0.68, 10.29, 3.36], [0.45, 3.82, 9.36], [7.35, 3.39, 3.21], [1.98, 6.28, 9.57], [5.73, 1.8, 4.07], [3.27, 1.93, 5.82], [6.39, 10.15, 2.19], [10.06, 0.48, 7.56], [4.21, 2.55, 0.37], [10.0, 3.25, 1.43], [7.25, 3.24, 0.29], [3.33, 6.25, 4.32], [8.08, 5.44, 6.84], [6.33, 7.58, 7.16], [8.31, 3.6, 8.84], [3.75, 5.45, 1.35], [2.69, 10.23, 1.1], [8.46, 0.61, 3.88], [3.4, 7.41, 7.07], [5.0, 10.5, 10.13], [1.44, 8.15, 5.07]], "Y": [[8.73, 0.42, 0.35], [6.41, 2.01, 7.28]]}}, "density": {"method": "The volume that VASP's r²SCAN+rVV10 gave after the learned potential's quench.", "known_error": "It was 4% from the measured density (root mean square) in 45 oxide glasses and dense films.", "g_per_cm3": 2.84}, "thermal_conductivity": {"method": "Calculated by the harmonic theory of Allen and Feldman, in r²SCAN+rVV10 without spin, by our plane-wave PAW DFT code. That relaxed the cell's atoms again at its volume, to 0.003 eV/Å, and found its force constants by perturbation theory, at 500 eV and Γ. They were interpolated to 4×4×4 wavevectors, with the long-ranged forces of the Born charges. A mode's diffusivity sums its couplings to the others by the heat flux, and we gave that sum's delta function a Gaussian's standard deviation of 1.7 meV, which is four spacings of the lower half of the modes. The modes have Bose–Einstein statistics, and the structure is frozen at every temperature. Anharmonicity, the long free paths of sound waves, any electrons' heat and a film's interfaces are left out.", "known_error": "It usually reads low, and it failed its check on films. For about 55 bulk oxide glasses at room temperature, it gave a median 0.8 of the measured value, and 0.65 to 1.1 for eight in ten. About a quarter of those were measured as diffusivities, which we multiplied by our own heat capacities. For 19 oxide and nitride films the median was 0.8 too, but that range was 0.5 to 1.6, and it predicted the changes between one laboratory's films no better than assuming none. In–Zn and In–Ga–Zn oxides read 0.45 to 0.75, and no oxide of Hf or Zr could be checked. Other temperatures are nearly unchecked, and the cold values can be much lower still, as Si₃N₄'s was at 100 K.", "at_300_k_w_per_m_k": 1.04, "along_x_y_and_z_at_300_k_w_per_m_k": [1.03, 0.993, 1.09], "by_temperature_w_per_m_k": {"100 K": 0.426, "150 K": 0.65, "200 K": 0.818, "250 K": 0.944, "300 K": 1.04, "400 K": 1.17, "500 K": 1.25, "600 K": 1.31}}, "dielectric_response": {"method": "Perturbation theory in r²SCAN+rVV10 by our DFT code, on a shifted 2×2×2 mesh, with the ions' part from the harmonic modes at Γ. One soft mode can dominate that part in a cell.", "known_error": "These weren't themselves checked against measurements. In 356 oxide cells both constants were a median 2% above those of a method in VASP, whose static constant erred by about 25% against measured oxides. That one was 1.6 to 1.8 times too high for five of nine films with much La or Zr, and only 0.4 to 0.6 of the four highest measured constants, those of Nb₂O₅, SrTa₂O₆, LaLuO₃ and a bismuth borate.", "electronic_dielectric_constant": 3.14, "static_dielectric_constant": 6.57, "mean_born_charges_e": {"N": -2.2, "O": -1.84, "Si": 3.18, "Y": 3.63}}, "run_times": ["r²SCAN+rVV10 relaxation, perturbation theory with a field and Allen–Feldman sums in our DFT code (96 atoms): 348 s on 16 vCPUs (AMD EPYC)."]}